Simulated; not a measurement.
{"formula": "Cs2B12H12", "space_group": "Fm-3", "property": "surface energy and band edges", "of": {"face": "(1 1 1)", "termination": "3 H, with Cs at 0.66 Å beneath it as cut"}, "method": {"name": "r²SCAN on a slab, with HSE06 for the band edges that are marked so", "program": "dft", "known_error": "In our tests on ten faces, ionisation energies were on average 0.4 eV off in HSE06 and 0.8 in r²SCAN, and up to 1.1 and 1.7 too low (MgO), and seven faces' affinities 0.3 and 0.4 eV off on average, and up to 0.9 and 1.2; the surface energy is untested."}, "notes": ["The cut breaks 10.9 Cs–H (3.13 Å) bonds per nm², for the two new faces together.", "The slab is bare and stoichiometric. A learned potential (PET-OMat) chose its cut and starting positions, from which r²SCAN relaxed it, with its middle held. A reconstruction may have been missed.", "The remaining notes are on the crystal's structure and ground state.", "The gap in r²SCAN is typically 20 to 30% too narrow, by our tests."], "caution": "Some of these results are doubtful; see the notes after them.", "structure": {"cell": {"a": 11.272}, "sites": [["Cs", "8c", 0.25, 0.25, 0.25], ["B", "48h", 0, 0.0787, 0.1275], ["H", "48h", 0, 0.1338, 0.2184]], "relaxed_in": "r²SCAN", "starting_structure": "a measured one from the Crystallography Open Database", "slab": {"atoms": 78, "thickness_A": 19.5, "surface_cell": {"a": 7.97, "b": 7.97, "gamma": 120.0}}}, "values": {"surface_energy_J_per_m2": 0.076, "ionisation_energy_eV": 6.83, "electron_affinity_eV": 0.91, "ionisation_energy_hse06_eV": 7.28, "electron_affinity_hse06_eV": 0.81, "gap_at_face_eV": 5.92, "tensile_surface_stress_averaged_over_directions_N_per_m": 0.1, "outer_atoms_move_out_from_slab_middle_A": {"H": 0.01}}, "ground_state": {"method": "r²SCAN", "program": "dft", "energy_above_hull_meV_per_atom": 0, "magnetic_order": "none"}, "notes_on_the_results": {"notes": ["The face is weakly bound and r²SCAN lacks long-range dispersion forces, so its surface energy may be too low."]}, "run_times": {"this_property": ["The learned potential PET-OMat, first guess at the structure, which DFT may not use (26 atoms): 8 s on 4 vCPUs (Intel Xeon).", "The learned potential PET-OMat, screening and relaxations of candidate slabs, 4 runs: from 1.8 min (at most 128 atoms, 1 face) to 4.1 min (at most 200 atoms, 4 faces) on 16 vCPUs, summing to 12 min.", "r²SCAN relaxation in a fixed cell, 6 runs (cell with vacuum): from 12 s (52 atoms, 9 k-points, 3 steps) to 74 s (156 atoms, 3 k-points, 5 steps) on 16 vCPUs, summing to 3.4 min.", "r²SCAN single point, 8 runs (cell with vacuum): from 8 s (52 atoms, 9 k-points) to 54 s (156 atoms, 6 k-points) on 16 vCPUs, summing to 3.1 min.", "r²SCAN single point, 4 runs: from 13 s (26 atoms, 36 k-points) to 20 s (26 atoms, 60 k-points) on 4 vCPUs (Intel Xeon), summing to 66 s.", "r²SCAN single point with band energies, 3 runs (cell with vacuum): from 22 s (78 atoms, 9 k-points, bands at 8 k-points) to 3.6 min (156 atoms, 6 k-points, bands at 17 k-points) on 16 vCPUs (AMD EPYC), summing to 4.9 min.", "r²SCAN single point with band energies, 2 runs (26 atoms, bands at 1 k-point): 6 s (16 k-points) and 6 s (3×3×3 k-mesh) on 4 vCPUs (Intel Xeon).", "HSE06 single point with band energies (26 atoms, 16 k-points, bands at 2 k-points): 8 s on 16 vCPUs (AMD EPYC).", "HSE06 single point, 3 runs (cell with vacuum): from 18 s (52 atoms, 4 k-points) to 80 s (78 atoms, 4 k-points) on 16 vCPUs, summing to 2.8 min.", "Together these used 7.1 vCPU-hours.", "These runs were for 3 cuts of its faces together."]}}